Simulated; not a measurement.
{"formula": "CsSmS2", "space_group": "P6_3/mmc", "property": "effective masses", "method": {"name": "r²SCAN+rVV10 without spin–orbit coupling or phonons, as the bare bands' conductivity masses, averaged over each edge's carriers at 300 K", "program": "Our DFT code and BoltzTraP2 26.3.1", "known_error": "We have no test with 4f electrons in the core, and in our tests against HSE06 with spin–orbit coupling, r²SCAN's mean masses were 8% off for the electrons of 12 semiconductors and 13% off for the holes of nine, which were mostly too light."}, "notes": ["A carrier's mass is the harmonic mean over directions.", "The distance to the next band is the least at one k-point, among the states within 0.1 eV of the edge.", "Real 4f levels, which are left out, can lie within the gap, and then take the place of a band edge.", "Spin–orbit coupling splits a degenerate valence top, and can make the holes' density-of-states mass lighter.", "The remaining notes are on the crystal's structure and ground state.", "Sm is calculated as trivalent, with its 4f electrons held in the core, so their moment and levels are left out. Its PAW file is pslibrary's, regenerated with an added f projector that was set by agreement with VASP.", "Sm's empty 4f level may really lie below the conduction band, and narrow the gap.", "The gap in r²SCAN+rVV10 is usually too narrow, unless a real 4f level lies inside it."], "structure": {"cell": {"a": 4.144, "c": 16.063}, "sites": [["Cs", "2c", "1/3", "2/3", 0.25], ["Sm", "2a", 0, 0, 0], ["S", "4f", "1/3", "2/3", 0.5934]], "relaxed_in": "r²SCAN+rVV10", "starting_structure": "a calculated one from the Open Quantum Materials Database"}, "values": {"electron_mass_mₑ": 0.52, "electron_masses_by_direction_mₑ": {"in the ab plane": 0.49, "along c": 0.58}, "electron_density_of_states_mass_mₑ": 1.2, "effective_density_of_conduction_states_at_300_K_per_cm3": 3.3e+19, "conduction_bottom_at": "M", "distance_to_the_next_conduction_band_eV": 0.28, "hole_mass_mₑ": 1.4, "hole_masses_by_direction_mₑ": {"in the ab plane": 0.96, "along c": 10}, "hole_density_of_states_mass_mₑ": 3.9, "effective_density_of_valence_states_at_300_K_per_cm3": 1.9e+20, "valence_top_at": "Γ", "distance_to_the_next_valence_band_eV": 0.0}, "ground_state": {"method": "r²SCAN+rVV10", "program": "our DFT code", "energy_above_hull_meV_per_atom": 0, "magnetic_order_without_4f_moments": "none"}, "notes_on_the_results": {"notes": ["Two bands meet at the valence top."]}, "run_times": {"this_property": ["Our DFT code, r²SCAN+rVV10 single point with band energies, 2 runs (8 atoms, 72 k-points): 12 s (bands at 28 k-points) and 12 s (bands at 71 k-points) on 4 vCPUs (AMD EPYC).", "Our DFT code, r²SCAN+rVV10 single point with band energies, 4 runs (8 atoms, 72 k-points): from 9 s (bands at 182 k-points) to 29 s (bands at 320 k-points) on 16 vCPUs, summing to 62 s.", "BoltzTraP2, band interpolation and Boltzmann transport (8 atoms, 8 bands, 370 irreducible k-points): 32 s on 4 vCPUs (AMD EPYC).", "Together these used 20 vCPU-minutes."]}}